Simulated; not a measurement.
{"material": "rutile TiO₂, as a (111) film strained 25% of the way to the lattice of RhO₂", "wanted": "its permittivity, soft modes and gap, as a capacitor's dielectric", "series": ["rutile TiO₂, as a (hkl) film strained 25% of the way to the lattice of RhO₂: the film's plane changes", "rutile TiO₂, as a (111) film strained 25% of the way to the lattice of an electrode: the electrode changes", "rutile TiO₂, as a (111) film strained towards the lattice of RhO₂: the share of the misfit changes"], "method": "Plane-wave PAW DFT in VASP 6.6.1 (a patched build, r10), at 0 K and without spin, in a neutral periodic cell, Ti₈O₁₆. It has a cutoff of 600 eV, mostly the GW potentials, a correction for Pulay stress, and 16 k-points, moved a quarter of a step off Γ. The learned potential PET-MAD searched for distortions from 33 shaken starts, and PBEsol relaxed its lowest minimum. Each functional relaxed the atoms and the lattice itself, and went on downhill wherever a vibration at Γ was unstable, alone or with a strain, whose stiffness was taken from the learned potential. So only distortions with this cell's period were tried. The film is a bulk cell with no surfaces, which can stretch and shear out of its plane. Its strain is counted from the stress-free cell's lattice in the same functional, made tetragonal at its own volume, and is positive in tension. The electrode gives only its lattice, which is relaxed in that functional without spin. The misfit is between the two crystals' lattices, each averaged to its ideal phase's symmetry. Force constants are by central differences: along all 69 directions in PBEsol, and along the soft and polar ones (15 in r²SCAN+rVV10 and 14 in the LDA) in the others, with PBEsol's between the rest. Optical permittivities and Born charges are by perturbation theory, which VASP doesn't have for meta-GGAs. So each permittivity that is labelled r²SCAN+rVV10 has that functional's structure and forces, but PBEsol's optical part and Born charges on that structure. For fields of 1 MV/cm, the atoms are relaxed at fixed strain under the field's forces on their zero-field Born charges, with the symmetry that the field leaves. Gaps are on a finer mesh through Γ. A hybrid's is for the r²SCAN+rVV10 structure, as PBEsol's gap there plus the hybrid's change from it on a coarse mesh. The dielectric-dependent hybrid is PBE0 with its share of exact exchange set to 1 over PBEsol's mean optical permittivity there.", "definitions": "Permittivities are relative and at fixed strain, for one domain with classical ions at 0 K, and have no part from moving walls, hopping defects or carriers. a, b and c are the conventional axes of the ideal rutile structure, as this cell deforms them. Where it shears them, values along a, b and c are along the three perpendicular directions that lie nearest to them. A mean is a third of the trace. A numerical range is for every force constant being 0.1 eV/Å² stiffer or softer, and a permittivity is given as over a value where a direction that carries a dipole is too flat to resolve. The permittivity between two fields is the change in electric displacement over the change in field, each applied to the relaxed cell. An axis's soft mode is the lowest transverse vibration that gives at least a tenth of the ions' permittivity along it, or else the one that gives most. Where several give about a tenth, a slight change in the forces can change which that is. Even with no strain, a film's plane can split equal vibrations, and so their share. A negative frequency is an imaginary one. A polar distortion is one that allows a polarisation which the ions on their ideal sites wouldn't, and may be only a dopant's off-centring. Shifts are from the nearest ideal sites, less the anions' mean shift. Their polarisation has no part from the electrons, and includes that of the atoms that move around a dopant or vacancy, which isn't ferroelectricity. Space groups hold within 0.012 Å, and coordinations are Hoppe's effective ones. A cell's framework is the bonds of the cations on Ti's sites, up to 1.3 times each one's mean length. The cell counts as its phase while it keeps most of the ideal framework's bonds, gains few others, and keeps roughly its shape, so it may be tilted, distorted, or rebuilt around a dopant.", "known_errors": ["Against measurements, where the first method is judged by marks that were set beforehand. In these checks alone, a cell with any polar distortion counts as having a 1/ε of 0, since none of the measured crystals is ferroelectric.", "1/ε of rutile, anatase, SnO₂ and GeO₂ at room temperature, in r²SCAN+rVV10, PBEsol and the LDA: 7 values are off by a mean 27%, 31% and 21%, or with signs −23%, −31% and −19% (mark 20%). That misses.", "1/ε of rutile, titanates and BaZrO₃ under 50 K, in r²SCAN+rVV10, PBEsol and the LDA: 6 values are off by a mean 32%, 49% and 31%, or with signs −27%, −49% and −2.7% (mark 20%). That misses.", "1/ε between undoped oxides or their axes, in r²SCAN+rVV10, PBEsol and the LDA: 20 changes are off by 23%, 24% and 26% of their mean size (mark 50%); the sign is right in 20, 20 and 20 of 20 (mark 80%). That passes. Scored again afterwards, with each polar cell's own permittivity: 20 changes are off by 24%, 26% and 26% of their mean size; the sign is right in 20, 19 and 20 of 20.", "Anatase's soft mode under strain, with no measurement on strained rutile, in r²SCAN+rVV10, PBEsol and the LDA: 3 changes are off by 113%, 121% and 62% of their mean size (mark 50%); the sign is right in 3, 3 and 3 of 3 (mark 100%). That misses.", "SrTiO₃'s permittivity between ±1 MV/cm at room temperature, from a fit that is probably extrapolated, and which of two directions in rutile a field lowers more, in r²SCAN+rVV10, PBEsol and the LDA: 1 value is off by 39%, 54% and 17%, or with signs 39%, 54% and 17% (mark 30%); the sign is right in 1, 1 and 1 of 1 (mark 100%). That misses.", "Undoped oxides' soft modes at room temperature, in r²SCAN+rVV10, PBEsol and the LDA: 11 values are off by a mean 17%, 27% and 15%, or with signs −14%, −27% and −9% (mark 15%). That misses.", "Lattice constants from rutile to RuO₂, IrO₂ and SnO₂, in r²SCAN+rVV10, PBEsol and the LDA: 6 changes are off by 10%, 17% and 16% of their mean size (mark 20%); the sign is right in 6, 6 and 6 of 6 (mark 100%). That passes.", "Undoped oxides' lattice constants at room temperature, in r²SCAN+rVV10, PBEsol and the LDA: 12 values are off by a mean 0.2%, 0.3% and 1.2%, or with signs −0.2%, −0.3% and −1.2% (mark 0.5%). That passes.", "Undoped oxides' optical permittivity, which for the first method is PBEsol's on its structure, in r²SCAN+rVV10, PBEsol and the LDA: 7 values are off by a mean 15%, 16% and 15%, or with signs 15%, 16% and 15% (mark 10%). That misses.", "Undoped oxides' gaps, mostly optical ones, in HSE06, the dielectric-dependent hybrid, r²SCAN+rVV10, PBEsol and the LDA: 18 values are off by a mean 8%, 6%, 29%, 42% and 40%, or with signs −2.6%, 3.0%, −29%, −42% and −40% (mark 10%); 11 changes are off by 38%, 20%, 38%, 48% and 43% of their mean size (mark 50%); the sign is right in 10, 11, 10, 9 and 10 of 11 (mark 80%). That passes.", "Undoped rutile TiO₂ is much too soft here. Its permittivity in r²SCAN+rVV10 is about 270 along a and 440 along c, against a measured 90 and 167 at room temperature, and 115 and 251 at 4 K (Samara and Peercy). So it probably turns polar too readily with strain or dopants. In PBEsol even the stress-free crystal distorts, by its vibration at (½, ½, ¼), which the real one doesn't.", "A ferroelectric cell's permittivity is that of one frozen domain. So a dopant or strain that makes it more polar can lower it here, and yet raise it at room temperature, by bringing the Curie point nearer. No such permittivity has a check against measurements.", "A finer k-mesh moved a soft mode's force constant by up to 0.1 eV/Å² in rutile, anatase and SrTiO₃, which is about 3% of a permittivity of 100, and 30% of one of 1,000. Equivalent axes can differ by as much. Four cases were repeated whole on finer meshes, which moved their gaps by under 1%.", "In the first 63 repeats in Quantum ESPRESSO, with other potentials, PBEsol's 1/ε differed by a median 3%. Soft crystals differed more: KTaO₃'s permittivity was about 330 here and 2,500 there, and BaO's 109 and 75.", "The learned potential slightly favours polar forms. Of the first 135 cells that were searched again from another seed, two ended lower, by 1 and 4 meV per formula unit. "], "doubts": ["Some of these results are doubtful; see the notes after them."], "static_permittivity_normal_to_the_film": {"r²SCAN+rVV10": 352, "PBEsol": 465, "LDA": 295}, "static_permittivity_along_a_b_c": {"r²SCAN+rVV10": [243, 243, 405], "PBEsol": [227, 227, 660], "LDA": [204, 204, 333]}, "mean_static_permittivity": {"r²SCAN+rVV10": 297, "PBEsol": 371, "LDA": 247}, "principal_static_permittivities": {"r²SCAN+rVV10": [172, 312, 406], "PBEsol": [208, 245, 660], "LDA": [139, 268, 334]}, "optical_permittivity_along_a_b_c": {"PBEsol on the r²SCAN+rVV10 structure": [7.42, 7.42, 8.82], "PBEsol": [7.29, 7.29, 8.75], "LDA": [7.48, 7.48, 8.85]}, "normal to the film": {"static_permittivity's_numerical_range": {"r²SCAN+rVV10": [326, 383], "PBEsol": [412, 540], "LDA": [277, 316]}, "permittivity_between_fields_of_±1_MV_per_cm": {"r²SCAN+rVV10": 260, "PBEsol": 337, "LDA": 226}, "polarisation_gained_in_each_field_uC_per_cm2": {"r²SCAN+rVV10": [22.97, 22.97], "PBEsol": [29.73, 29.73], "LDA": [19.94, 19.94]}, "energy_stored_in_each_field_J_per_cm3": {"r²SCAN+rVV10": [9.54, 9.54], "PBEsol": [10.93, 10.93], "LDA": [8.79, 8.79]}}, "soft_mode_along_a_b_c_per_cm": {"r²SCAN+rVV10": [103, 103, 80], "PBEsol": [86, 86, 68], "LDA": [111, 111, 88]}, "its_share_of_the_ions'_permittivity": {"r²SCAN+rVV10": [0.6, 0.6, 0.28], "PBEsol": [0.17, 0.17, 0.51], "LDA": [0.65, 0.65, 0.26]}, "the_cell's_lowest_and_highest_optical_vibration_per_cm": {"PBEsol": [15, 801]}, "gap_eV": {"r²SCAN+rVV10": 2.21, "PBEsol": 1.87, "LDA": 1.84, "HSE06": 3.41, "dielectric-dependent hybrid": 3.01}, "dielectric-dependent_hybrid's_share_of_exact_exchange": 0.127, "space_group": {"r²SCAN+rVV10": "C2/m", "PBEsol": "Imma", "LDA": "Cmmm"}, "a_b_c_A": {"r²SCAN+rVV10": [4.57, 4.57, 2.958], "PBEsol": [4.579, 4.579, 2.946], "LDA": [4.535, 4.535, 2.927]}, "angles_deg": {"r²SCAN+rVV10": [90.1, 90.1, 89.6], "PBEsol": [90.0, 90.0, 89.6], "LDA": [90.1, 90.1, 89.6]}, "volume_per_formula_unit_A3": {"r²SCAN+rVV10": 30.89, "PBEsol": 30.88, "LDA": 30.1}, "mean_polar_shift_of_Ti_along_a_b_c_A": {"r²SCAN+rVV10": [0.0, 0.0, 0.0], "PBEsol": [0.0, 0.0, 0.0], "LDA": [0.0, 0.0, 0.0]}, "saddles_that_it_left": {"PBEsol": ["Cmmm, with a vibration of 45i per cm, for a gain of 0.32 meV per formula unit"]}, "as_a_film": {"normal_along_a_b_c": [0.48, 0.48, 0.74], "electrode's_a_c_A": {"r²SCAN+rVV10": [4.472, 3.085], "PBEsol": [4.467, 3.08], "LDA": [4.428, 3.061]}, "strain_of_a_c_that_sets_the_plane_percent": {"r²SCAN+rVV10": [-0.61, 1.14], "PBEsol": [-0.68, 1.19], "LDA": [-0.68, 1.21]}, "mean_stress_in_the_plane_GPa": {"r²SCAN+rVV10": -1.1, "PBEsol": -1.2, "LDA": -1.3}, "energy_over_the_stress-free_cell_meV_per_formula_unit": {"r²SCAN+rVV10": 1.6, "PBEsol": 1.5, "LDA": 1.9}}, "what_explains_them_in_r²SCAN+rVV10": {"by_element": {"Ti": {"mean_bond_A": 1.952, "shortest_bond_A": 1.926, "coordination": 6.0, "largest_shift_A": 0.04, "mean_PBEsol_born_charge_along_a_b_c_e": [6.31, 6.31, 7.62]}, "O": {"largest_shift_A": 0.01, "mean_PBEsol_born_charge_along_a_b_c_e": [-3.15, -3.15, -3.81]}}, "framework's_bonds": {"ideal": 48, "lost": 0, "new": 0}, "valence_edge": {"over_the_mean_potential_at_the_oxygen_cores_eV": 122.8, "elements'_shares": {"O": 0.97}}, "conduction_edge": {"over_the_mean_potential_at_the_oxygen_cores_eV": 125.01, "elements'_shares": {"Ti": 0.97}}}, "changes": {"from": "rutile TiO₂, as a (111) film at 0% biaxial strain", "1000 over the static permittivity normal to the film": {"r²SCAN+rVV10": 0.0, "PBEsol": 0.5, "LDA": -0.3, "methods_agree_on_the_sign": "too close to tell"}, "1000 over the mean static permittivity": {"r²SCAN+rVV10": 0.3, "PBEsol": 0.6, "LDA": -0.1, "methods_agree_on_the_sign": "too close to tell"}, "the permittivity between fields of ±1 MV/cm normal to the film": {"r²SCAN+rVV10": 6.0, "PBEsol": 2.0, "LDA": 6.0, "methods_agree_on_the_sign": "too close to tell"}, "the gap, in eV": {"r²SCAN+rVV10": 0.0, "PBEsol": 0.0, "LDA": 0.0, "HSE06": 0.01, "dielectric-dependent hybrid": 0.01, "methods_agree_on_the_sign": "too close to tell"}}, "second_code": {"method": "PBEsol in Quantum ESPRESSO 7.5, with PseudoDojo's norm-conserving potentials at 100 Ry, on VASP's PBEsol structure and k-points. It has its own optical permittivity, Born charges and forces, with the ions free only along VASP's responses to fields. A negative inverse means that this structure is unstable there.", "1000_over_each_principal_static_permittivity": {"VASP": [1.5, 4.1, 4.8], "Quantum ESPRESSO": [1.8, 4.5, 5.2]}, "mean_optical_permittivity": {"VASP": 7.78, "Quantum ESPRESSO": 7.66}, "its_pressure_less_VASP's_GPa": -0.6}, "wholly_in_r²SCAN+rVV10": {"method": "The same structure and force constants, with r²SCAN+rVV10's own optical permittivity and Born charges, from finite fields on a k-mesh of their own. In tests in PBEsol, such meshes made the optical permittivity 2 to 3% too low.", "static_permittivity_along_a_b_c": [230, 230, 380], "optical_permittivity_along_a_b_c": [6.36, 6.36, 7.61]}, "r²SCAN+rVV10_structure": {"cell_A": [[4.584, 4.584, -0.053], [4.556, -4.556, 0.0], [-4.598, -0.042, -5.889]], "fractional_positions": {"Ti": "0.3691 0.8750 0.7500; 0.1250 0.6250 0.2500; 0.8809 0.3750 0.7500; 0.2542 0.2500 0.5000; 0.6250 0.1250 0.2500; 0.9958 0.0000 0.0000; 0.7458 0.7500 0.5000; 0.5042 0.5000 0.0000", "O": "0.3750 0.1793 0.7500; 0.3750 0.5707 0.7500; 0.0539 0.7500 0.4999; 0.4454 0.7500 0.5000; 0.1250 0.3207 0.2500; 0.1250 0.9293 0.2500; 0.1961 0.5000 0.0001; 0.8750 0.0707 0.7500; 0.8750 0.6793 0.7500; 0.5547 0.2501 0.5003; 0.9459 0.2498 0.4996; 0.6250 0.4293 0.2500; 0.3041 0.0002 0.0004; 0.6953 0.9999 0.9997; 0.6250 0.8207 0.2500; 0.8046 0.5000 0.0000"}}, "notes_on_the_results": {"doubts": ["In r²SCAN+rVV10 and PBEsol a vibration is so flat that the space group, and the directions of any tilts or polarisation, aren't settled."]}, "run_times": ["a search with the learned potential PET-MAD, 3 runs (12 to 24 atoms): 54 to 90 s each on 16 vCPUs (AMD EPYC).", "PBEsol permittivity and Born charges by perturbation theory in Quantum ESPRESSO (24 atoms): 2,658 s on 16 vCPUs (AMD EPYC).", "PBEsol forces on displaced atoms in Quantum ESPRESSO, 3 runs (24 atoms): 421 to 874 s each on 16 vCPUs (AMD EPYC, Intel Xeon)."]}